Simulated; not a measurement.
{"material": "amorphous Ag₂₀Ge₁₂Si₁₁S₅₇", "nominal_atomic_percent": {"Ag": 20.0, "Ge": 12.0, "S": 57.0, "Si": 11.0}, "how_its_cells_were_made": "The learned potential PET-MAD-S 1.6 cooled 6 melts of about 100 atoms (starting temperature 1500 to 1800 K) at 17 to 20 K/ps, under 1 GPa and with its pressure corrected to DFT's, to 45% of their starting temperature, and then to 300 K in a few ps. VASP, in r²SCAN+rVV10 without spin, then relaxed each glass's atoms and volume at 0 K. The melts were cooled under a load, which was chosen to bring six trial glasses near their measured densities. So fast a quench leaves more disorder than a real glass has, and the composition may really crystallise or unmix.", "cell": "Number 1 of 6. One cell's values scatter about the glass's.", "atoms_in_the_cell": {"Ag": 20, "Ge": 12, "S": 57, "Si": 11}, "structure": {"method": "A learned potential's quench, last relaxed in r²SCAN+rVV10 by our DFT code.", "cubic_cell_side_angstrom": 13.118, "positions_angstrom": {"Ag": [[7.87, 5.72, 10.1], [12.33, 6.73, 10.61], [8.92, 11.39, 7.33], [6.93, 7.3, 2.6], [5.84, 10.97, 7.02], [11.91, 3.54, 9.14], [1.32, 9.53, 4.1], [2.24, 4.7, 9.39], [11.44, 12.46, 3.55], [12.2, 10.05, 2.21], [8.65, 8.56, 10.24], [11.54, 0.88, 12.66], [3.12, 7.58, 2.59], [5.78, 11.33, 12.59], [5.7, 2.52, 3.38], [4.97, 4.58, 5.66], [4.31, 0.28, 10.01], [1.48, 0.38, 10.71], [8.14, 10.53, 1.4], [2.44, 5.26, 6.34]], "Ge": [[10.34, 4.84, 4.3], [1.92, 4.19, 4.07], [7.89, 12.28, 4.22], [4.07, 2.29, 6.74], [10.46, 6.08, 7.76], [11.28, 7.15, 0.37], [3.39, 10.0, 10.16], [0.03, 11.77, 6.83], [11.63, 10.64, 12.74], [6.35, 4.74, 0.03], [4.8, 11.02, 2.93], [6.76, 1.81, 12.47]], "S": [[7.06, 3.03, 1.26], [10.26, 5.26, 9.77], [4.41, 5.24, 8.2], [10.31, 4.26, 6.46], [3.04, 11.97, 1.87], [11.05, 12.12, 10.99], [12.67, 0.65, 7.78], [0.34, 11.82, 4.69], [8.12, 12.77, 9.35], [2.92, 2.01, 8.85], [3.75, 9.66, 12.37], [5.62, 0.62, 6.8], [1.16, 5.54, 11.43], [11.4, 10.66, 7.9], [8.9, 0.61, 5.72], [1.98, 11.07, 7.6], [11.94, 6.27, 3.68], [8.71, 6.47, 4.3], [2.15, 7.71, 5.83], [0.8, 11.57, 12.49], [5.02, 0.55, 12.44], [2.35, 2.73, 12.92], [5.92, 12.95, 3.32], [7.69, 6.54, 0.24], [9.25, 12.43, 2.53], [9.2, 7.99, 7.61], [2.36, 1.21, 5.68], [12.4, 7.19, 7.45], [11.01, 8.62, 11.56], [8.82, 0.91, 12.5], [6.18, 7.46, 10.33], [4.93, 6.67, 4.09], [9.26, 1.39, 8.97], [10.96, 9.36, 4.88], [7.86, 2.73, 8.33], [9.53, 5.54, 0.21], [6.43, 3.69, 11.18], [12.92, 2.2, 10.95], [1.63, 5.44, 2.15], [1.49, 11.17, 9.65], [12.17, 4.12, 0.62], [5.86, 9.51, 1.78], [12.61, 0.84, 1.72], [3.32, 2.74, 2.89], [0.58, 3.85, 7.37], [7.65, 10.43, 5.36], [5.13, 11.1, 9.41], [8.04, 10.5, 11.91], [13.01, 3.2, 4.2], [4.4, 5.61, 0.58], [10.06, 3.03, 3.05], [3.94, 10.26, 4.88], [5.62, 8.25, 7.03], [7.11, 3.5, 5.12], [10.0, 8.67, 1.86], [1.27, 8.9, 1.53], [2.89, 8.02, 9.32]], "Si": [[2.21, 10.52, 0.53], [4.81, 7.25, 8.76], [10.35, 7.69, 3.69], [0.57, 3.7, 12.24], [8.94, 12.27, 11.29], [12.1, 2.75, 2.3], [11.08, 8.79, 6.93], [4.16, 8.13, 5.43], [7.33, 1.85, 6.42], [3.03, 4.11, 1.27], [1.28, 1.85, 7.39]]}}, "density": {"method": "The volume that VASP's r²SCAN+rVV10 gave after the learned potential's quench.", "known_error": "It was about 4% under the measured density in 32 chalcogenide glasses and films.", "g_per_cm3": 3.8}, "thermal_conductivity": {"method": "Calculated by the harmonic theory of Allen and Feldman, in r²SCAN+rVV10 without spin, by our plane-wave PAW DFT code. That relaxed the cell's atoms again at its volume, to 0.003 eV/Å, and found its force constants by perturbation theory, at 420 eV and Γ. They were interpolated to 4×4×4 wavevectors. The long-ranged forces of the Born charges are left out in this cell, where the filled and empty levels at that k-point, which may be a defect's, lie within 0.5 eV, and the levels there are smeared by 0.05 eV. A mode's diffusivity sums its couplings to the others by the heat flux, and we gave that sum's delta function a Gaussian's standard deviation of 0.61 meV, which is four spacings of the lower half of the modes. The modes have Bose–Einstein statistics, and the structure is frozen at every temperature. Anharmonicity, the long free paths of sound waves, any electrons' heat and a film's interfaces are left out.", "known_error": "It usually reads low, and it failed its check on changes. For about 35 chalcogenide glasses and films at room temperature, it gave a median of about 0.75 of the measured value, and 0.6 to 1.15 for eight in ten. Most bulk selenides read about 0.7, as did Ge₂Sb₂Te₅, the best-measured film, while one laboratory's films and two Te-rich glasses mostly read high. It followed the changes among bulk Ge–Ga–Se glasses, but among like tellurides it did worse than assuming none. Other temperatures are unchecked, and many such glasses soften or crystallise below 600 K.", "at_300_k_w_per_m_k": 0.195, "along_x_y_and_z_at_300_k_w_per_m_k": [0.192, 0.177, 0.215], "by_temperature_w_per_m_k": {"100 K": 0.161, "150 K": 0.179, "200 K": 0.187, "250 K": 0.192, "300 K": 0.195, "400 K": 0.198, "500 K": 0.199, "600 K": 0.2}}, "run_times": ["r²SCAN+rVV10 relaxation, perturbation theory and Allen–Feldman sums in our DFT code (100 atoms): 707 s on 16 vCPUs (AMD EPYC)."]}